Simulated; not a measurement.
{"material": "amorphous Ga₀.₈Nd₀.₂O₁.₅ on monolayer WSe₂", "family": "amorphous insulators on monolayer channels", "design": {"channel": "WSe2", "host": "Ga", "guest": "Nd", "share": 0.2, "nitrogen": 0}, "what": "one periodic stack of amorphous Ga₀.₈Nd₀.₂O₁.₅ and monolayer WSe₂, with two interfaces", "formula": "Ga43Nd11W12H8O85Se24", "method": "A stack is periodic, with one perfect trigonal prismatic sheet of 12 formula units between the two faces of a film of the insulator. The film was melted and quenched alone by the learned potential PET-MAD, with every mass set to 25 u, and four hydrogens on each face, which extra anions balance (two H₂O in an oxide). Restraints kept it within 21 Å, the anions apart, and each hydrogen on an anion near its face. That potential, with D3's dispersion, laid the sheet on the film and set the stack's height. Then r²SCAN+rVV10 relaxed its atoms for up to about eight steps at Γ, and r²SCAN at one other k-point lined up the sheet and the film's middle by the potentials at their atoms. The insulator's edges are medians over 6 cells of the glass alone, which PET-MAD quenched and r²SCAN relaxed. They are from PBE0 with 1/ε∞ of exact exchange, in one snapshot of PET-MAD's zero-point and 300 K vibrations. The sheet is cut from the 2H crystal, as r²SCAN+rVV10 relaxes that. Its edges are the free sheet's in HSE06, each moved as spin–orbit coupling moves r²SCAN's. The code is our DFT code, but for the crystal, the spin–orbit shifts and the glass's ε∞, which are VASP's.", "check_against_measurements": {"summary": "This method failed its check, against 20 barriers for holes by photoemission on MoS₂ and WS₂ of one or more layers. A change of insulator was 1.31 eV off (root mean square), where 0.5 was allowed and predicting no change gives 1.28. The values were 1.0 eV off, and the worst, one each of TiO₂ and ZnO, 2.5 eV. Three changes of channel on silica were 0.95 eV off, against 0.57. Six conduction edges by internal photoemission were from 0.4 eV too low to 1.4 eV too high. These figures are from before hydrogen was tethered to the anions in the melt. The channel's gap, which the barrier for electrons subtracts, is unchecked, as are the density, the permittivity and the bonds.", "properties": {}}, "known_limit": "Where our DFT code holds a lanthanide's 4f shell in the core, it uses pslibrary's PAW files with an added f projector. That projector was set by agreement with VASP, so a repeat in VASP isn't wholly independent.", "caveats": ["The barriers rest on the dipoles of the film's faces, which the potential and the assumed amount of hydrogen set, and the standard errors leave that out. The potential feels no long-range field, and nothing keeps a film unpolarised. So a stack's barriers are for the film's middle, between faces whose own can differ by 2 eV. An insulator that is grown on a sheet may meet it quite differently, and its screening of the sheet's gap isn't included.", "A stack has a gap if r²SCAN gives it over 0.3 eV at its one k-point. The others are averaged in, and the mean is unsound if they are the majority.", "The learned potential treated Nd as La. DFT has Nd with its 4f shell in the core, so the edges leave out any 4f levels.", "By our own rule, a cell is partly crystallised if its cations' strongest Bragg peak is over half a perfect crystal's. Glassy ones have 0.15 to 0.4 of it, and some lie between.", "The hybrid's gaps of these glasses can miss those of real films by about 2 eV either way. Silica's is 9.9 eV against a measured 8.9 (Afanas'ev and Stesmans, 2000).", "The quick quench leaves defects in some films, such as molecules of water, or silicon with under four anions."], "this_stack": {"electron_barrier_ev": 0.31, "hole_barrier_ev": 2.949, "r2scan_gap_at_one_k_point_ev": 2.103}, "mean_of_all_stacks": {"electron_barrier_ev": 0.267, "hole_barrier_ev": 2.991, "percent_with_a_gap": 100.0}, "partly_crystallised": false, "strongest_bragg_peak_of_the_cations": 0.139, "closest_pair_across_without_hydrogen": {"atoms": "Se–Ga", "angstrom": 2.7}, "hydrogens_on_no_anion": 0, "oxygens_with_two_or_more_hydrogens": 1, "quench_ps": 15.0, "structure_from_learned_potential": {"lattice_angstrom": [[11.424, 0.0, 0.0], [-5.712, 9.894, 0.0], [0.0, 0.0, 25.758]], "sites_fractional": [["W", 0.1802, 0.6597, 0.0606], ["Se", 0.8484, 0.328, 0.9944], ["Se", 0.8443, 0.3246, 0.1242], ["W", 0.3488, 0.9929, 0.0586], ["Se", 0.0139, 0.6593, 0.9965], ["Se", 0.0122, 0.6589, 0.1248], ["W", 0.1797, 0.161, 0.0594], ["Se", 0.8465, 0.8254, 0.9945], ["Se", 0.8447, 0.8252, 0.1236], ["W", 0.3463, 0.4925, 0.0599], ["Se", 0.013, 0.1602, 0.9949], ["Se", 0.0119, 0.1581, 0.1241], ["W", 0.5137, 0.8258, 0.0583], ["Se", 0.1775, 0.4914, 0.9967], ["Se", 0.1796, 0.4925, 0.1252], ["W", 0.5129, 0.3258, 0.0588], ["Se", 0.1791, 0.9924, 0.9949], ["Se", 0.1803, 0.9926, 0.122], ["W", 0.6787, 0.6594, 0.0592], ["Se", 0.3457, 0.3263, 0.9946], ["Se", 0.3471, 0.3256, 0.1239], ["W", 0.8461, 0.9923, 0.0588], ["Se", 0.5118, 0.658, 0.9944], ["Se", 0.5131, 0.6604, 0.1239], ["W", 0.6809, 0.1597, 0.0578], ["Se", 0.345, 0.8241, 0.9943], ["Se", 0.3501, 0.8279, 0.1233], ["W", 0.8465, 0.4926, 0.06], ["Se", 0.5134, 0.1599, 0.9935], ["Se", 0.516, 0.1597, 0.1221], ["W", 0.0114, 0.8244, 0.0598], ["Se", 0.6805, 0.4936, 0.995], ["Se", 0.6785, 0.4925, 0.1238], ["W", 0.0117, 0.3252, 0.0603], ["Se", 0.6805, 0.9922, 0.9935], ["Se", 0.6793, 0.9929, 0.1228], ["O", 0.2959, 0.5326, 0.295], ["O", 0.6213, 0.2651, 0.2903], ["Ga", 0.2902, 0.4374, 0.8364], ["O", 0.5977, 0.5537, 0.7589], ["Ga", 0.7312, 0.2685, 0.5988], ["O", 0.6619, 0.0979, 0.8632], ["Ga", 0.5729, 0.151, 0.7187], ["Ga", 0.2248, 0.9737, 0.223], ["O", 0.8238, 0.2281, 0.3302], ["O", 0.2054, 0.8112, 0.22], ["O", 0.9678, 0.4629, 0.2673], ["O", 0.4615, 0.4146, 0.6747], ["Ga", 0.4763, 0.0192, 0.4912], ["O", 0.9999, 0.6706, 0.3342], ["Nd", 0.6939, 0.9442, 0.6845], ["O", 0.2135, 0.8463, 0.7277], ["O", 0.1868, 0.1852, 0.6546], ["Ga", 0.5132, 0.6323, 0.4145], ["Nd", 0.8975, 0.2572, 0.4728], ["Ga", 0.6886, 0.459, 0.7598], ["O", 0.0449, 0.9251, 0.5813], ["O", 0.8042, 0.1797, 0.5627], ["O", 0.1285, 0.2892, 0.5137], ["O", 0.8551, 0.5446, 0.7896], ["Nd", 0.8404, 0.4474, 0.3434], ["O", 0.6766, 0.181, 0.6619], ["O", 0.3367, 0.2385, 0.3167], ["Ga", 0.1644, 0.9305, 0.7747], ["Ga", 0.3571, 0.652, 0.6413], ["Ga", 0.1231, 0.8139, 0.3728], ["Ga", 0.5661, 0.1749, 0.4034], ["O", 0.0904, 0.7528, 0.4427], ["O", 0.0132, 0.8344, 0.8158], ["O", 0.3735, 0.102, 0.4968], ["Ga", 0.2993, 0.3744, 0.4889], ["O", 0.0744, 0.1987, 0.3166], ["Ga", 0.0951, 0.397, 0.6853], ["O", 0.6187, 0.7029, 0.2708], ["O", 0.2765, 0.8194, 0.3459], ["O", 0.201, 0.6355, 0.6075], ["Ga", 0.9865, 0.2218, 0.8042], ["Ga", 0.3984, 0.4681, 0.7299], ["O", 0.353, 0.5408, 0.4553], ["O", 0.8165, 0.0122, 0.4957], ["O", 0.2618, 0.5676, 0.8838], ["O", 0.3857, 0.1201, 0.3952], ["O", 0.5153, 0.9418, 0.5457], ["Ga", 0.0844, 0.8461, 0.5121], ["O", 0.3884, 0.5711, 0.7862], ["Ga", 0.9069, 0.7537, 0.5927], ["O", 0.7671, 0.7258, 0.8365], ["Ga", 0.4364, 0.8668, 0.3793], ["Ga", 0.0562, 0.1208, 0.7038], ["O", 0.8442, 0.4549, 0.445], ["Ga", 0.0268, 0.5701, 0.4483], ["Ga", 0.0551, 0.4806, 0.5809], ["O", 0.8828, 0.4459, 0.6024], ["O", 0.6725, 0.6775, 0.4466], ["O", 0.0639, 0.0138, 0.7528], ["O", 0.2781, 0.5217, 0.6938], ["O", 0.06, 0.2705, 0.7368], ["Ga", 0.3897, 0.201, 0.781], ["Ga", 0.4322, 0.312, 0.3795], ["Ga", 0.449, 0.2335, 0.5479], ["O", 0.8541, 0.0345, 0.7991], ["O", 0.9021, 0.703, 0.5227], ["O", 0.4735, 0.5165, 0.869], ["O", 0.6091, 0.3572, 0.3967], ["O", 0.341, 0.3272, 0.7808], ["O", 0.065, 0.348, 0.6175], ["O", 0.3763, 0.1382, 0.6067], ["O", 0.6049, 0.2768, 0.7784], ["O", 0.6898, 0.3878, 0.8741], ["Ga", 0.6885, 0.6432, 0.6906], ["O", 0.2199, 0.8322, 0.5422], ["Ga", 0.9723, 0.4806, 0.7773], ["Nd", 0.3564, 0.7653, 0.76], ["O", 0.1428, 0.585, 0.7968], ["Ga", 0.6949, 0.9965, 0.5454], ["O", 0.9651, 0.1615, 0.413], ["Ga", 0.3658, 0.2376, 0.6597], ["O", 0.2849, 0.2701, 0.4268], ["O", 0.7429, 0.5075, 0.6919], ["O", 0.3078, 0.822, 0.8497], ["O", 0.7099, 0.8893, 0.5945], ["O", 0.3831, 0.1275, 0.2195], ["Ga", 0.712, 0.2622, 0.839], ["Ga", 0.6524, 0.1212, 0.2982], ["O", 0.0741, 0.5119, 0.5096], ["O", 0.728, 0.6549, 0.613], ["O", 0.4124, 0.8224, 0.6684], ["O", 0.4077, 0.1461, 0.7128], ["O", 0.8053, 0.9436, 0.3459], ["O", 0.9969, 0.7136, 0.643], ["O", 0.8783, 0.3081, 0.8055], ["Ga", 0.6022, 0.7061, 0.5993], ["O", 0.1231, 0.2983, 0.8494], ["O", 0.4014, 0.8699, 0.4487], ["O", 0.0909, 0.992, 0.4779], ["Nd", 0.3175, 0.7049, 0.516], ["O", 0.9851, 0.4693, 0.7059], ["O", 0.1176, 0.9777, 0.3758], ["Ga", 0.2468, 0.0876, 0.4403], ["Nd", 0.1807, 0.6599, 0.2769], ["Ga", 0.5822, 0.6533, 0.8171], ["O", 0.4309, 0.6355, 0.5772], ["O", 0.5872, 0.0172, 0.753], ["Nd", 0.6999, 0.5036, 0.4903], ["O", 0.3066, 0.0482, 0.8163], ["O", 0.5565, 0.6909, 0.6717], ["Ga", 0.1555, 0.0936, 0.3179], ["Ga", 0.162, 0.6527, 0.8638], ["O", 0.498, 0.7489, 0.3705], ["Ga", 0.4654, 0.257, 0.2665], ["Ga", 0.8889, 0.8812, 0.7851], ["O", 0.7938, 0.8108, 0.7234], ["O", 0.4484, 0.3826, 0.5199], ["Ga", 0.4689, 0.5643, 0.2962], ["Ga", 0.7031, 0.8782, 0.2856], ["Nd", 0.2385, 0.878, 0.6338], ["O", 0.6345, 0.3137, 0.5541], ["Ga", 0.9047, 0.5402, 0.6636], ["O", 0.0607, 0.48, 0.3955], ["Nd", 0.0261, 0.1261, 0.5801], ["O", 0.4633, 0.4909, 0.3642], ["O", 0.5768, 0.8109, 0.807], ["O", 0.5633, 0.0432, 0.3604], ["O", 0.6448, 0.9883, 0.2598], ["Ga", 0.8973, 0.6693, 0.8448], ["Ga", 0.9047, 0.1293, 0.3454], ["O", 0.9965, 0.6188, 0.8844], ["Nd", 0.8741, 0.9133, 0.4327], ["O", 0.0992, 0.99, 0.2601], ["O", 0.6409, 0.1504, 0.4621], ["O", 0.5044, 0.4373, 0.2545], ["O", 0.9115, 0.0681, 0.6616], ["Ga", 0.6726, 0.9921, 0.8145], ["Nd", 0.1966, 0.3984, 0.3689], ["O", 0.8643, 0.9472, 0.2383], ["H", 0.5812, 0.4967, 0.2333], ["H", 0.9469, 0.3754, 0.2545], ["H", 0.8771, 0.0238, 0.2182], ["H", 0.9585, 0.9607, 0.2472], ["H", 0.5119, 0.4628, 0.8813], ["H", 0.3408, 0.6245, 0.9044], ["H", 0.3067, 0.9065, 0.853], ["H", 0.7307, 0.4049, 0.9082]]}, "structure_after_r2scan": {"lattice_angstrom": [[11.424, 0.0, 0.0], [-5.712, 9.894, 0.0], [0.0, 0.0, 25.758]], "sites_fractional": [["W", 0.2238, 0.626, 0.0636], ["Se", 0.8903, 0.2925, 0.9976], ["Se", 0.8891, 0.2912, 0.1279], ["W", 0.3922, 0.9594, 0.0627], ["Se", 0.0582, 0.6243, 0.9982], ["Se", 0.0563, 0.6248, 0.1282], ["W", 0.223, 0.1282, 0.062], ["Se", 0.8897, 0.791, 0.9971], ["Se", 0.8897, 0.7918, 0.1276], ["W", 0.3908, 0.4591, 0.0629], ["Se", 0.0558, 0.1261, 0.9972], ["Se", 0.0557, 0.125, 0.1274], ["W", 0.5564, 0.7917, 0.0625], ["Se", 0.2232, 0.4582, 0.9987], ["Se", 0.2234, 0.4581, 0.128], ["W", 0.5551, 0.2902, 0.0628], ["Se", 0.2231, 0.9584, 0.9981], ["Se", 0.2218, 0.9599, 0.1249], ["W", 0.7233, 0.6266, 0.0628], ["Se", 0.3906, 0.2933, 0.9973], ["Se", 0.3896, 0.2925, 0.1275], ["W", 0.8903, 0.9581, 0.0622], ["Se", 0.5568, 0.6256, 0.9978], ["Se", 0.5569, 0.6261, 0.1279], ["W", 0.7229, 0.1259, 0.0622], ["Se", 0.3896, 0.7916, 0.9979], ["Se", 0.3915, 0.793, 0.1281], ["W", 0.8915, 0.4586, 0.063], ["Se", 0.5565, 0.1255, 0.9972], ["Se", 0.5578, 0.1255, 0.1279], ["W", 0.0543, 0.7892, 0.0624], ["Se", 0.724, 0.4587, 0.999], ["Se", 0.7228, 0.4584, 0.1275], ["W", 0.0556, 0.2914, 0.0628], ["Se", 0.7231, 0.9586, 0.9975], ["Se", 0.7234, 0.959, 0.1269], ["O", 0.2798, 0.5319, 0.2992], ["O", 0.6235, 0.2752, 0.2934], ["Ga", 0.2732, 0.4612, 0.8367], ["O", 0.583, 0.5672, 0.7566], ["Ga", 0.7242, 0.2812, 0.5959], ["O", 0.6456, 0.1096, 0.8587], ["Ga", 0.5581, 0.1626, 0.7143], ["Ga", 0.2428, 0.9659, 0.2293], ["O", 0.8111, 0.2291, 0.3419], ["O", 0.2257, 0.8044, 0.2243], ["O", 0.9474, 0.4599, 0.2696], ["O", 0.4434, 0.4238, 0.6732], ["Ga", 0.4626, 0.0236, 0.4893], ["O", 0.9862, 0.6672, 0.3371], ["Nd", 0.6766, 0.9525, 0.6828], ["O", 0.2028, 0.8591, 0.7249], ["O", 0.169, 0.1926, 0.6501], ["Ga", 0.5016, 0.6363, 0.4165], ["Nd", 0.889, 0.2621, 0.4702], ["Ga", 0.6755, 0.4735, 0.7582], ["O", 0.0267, 0.9386, 0.5775], ["O", 0.7983, 0.1935, 0.5593], ["O", 0.1154, 0.2917, 0.514], ["O", 0.8399, 0.5563, 0.79], ["Nd", 0.8273, 0.4438, 0.3463], ["O", 0.6616, 0.1887, 0.6577], ["O", 0.331, 0.2423, 0.3166], ["Ga", 0.1518, 0.9441, 0.7708], ["Ga", 0.3492, 0.6642, 0.6399], ["Ga", 0.1097, 0.8159, 0.3732], ["Ga", 0.558, 0.1771, 0.4012], ["O", 0.0797, 0.7536, 0.4429], ["O", 0.9981, 0.8465, 0.8106], ["O", 0.3609, 0.1072, 0.4961], ["Ga", 0.287, 0.3803, 0.4897], ["O", 0.0668, 0.198, 0.3156], ["Ga", 0.083, 0.4116, 0.6836], ["O", 0.6039, 0.7063, 0.273], ["O", 0.2612, 0.8159, 0.3472], ["O", 0.1927, 0.6478, 0.6059], ["Ga", 0.974, 0.2372, 0.8019], ["Ga", 0.3811, 0.4765, 0.7293], ["O", 0.3392, 0.5477, 0.4566], ["O", 0.8089, 0.0229, 0.4956], ["O", 0.2417, 0.5858, 0.8844], ["O", 0.3778, 0.1261, 0.3956], ["O", 0.5023, 0.9483, 0.5444], ["Ga", 0.0707, 0.8475, 0.5102], ["O", 0.3722, 0.5856, 0.7845], ["Ga", 0.8953, 0.7669, 0.5907], ["O", 0.7522, 0.7416, 0.8339], ["Ga", 0.4231, 0.8657, 0.3792], ["Ga", 0.0413, 0.1353, 0.7008], ["O", 0.8367, 0.4539, 0.4454], ["Ga", 0.0197, 0.5718, 0.4464], ["Ga", 0.0457, 0.4921, 0.5793], ["O", 0.8735, 0.4592, 0.6009], ["O", 0.6642, 0.683, 0.4469], ["O", 0.0515, 0.0275, 0.7488], ["O", 0.266, 0.5362, 0.6929], ["O", 0.0517, 0.2868, 0.7352], ["Ga", 0.3781, 0.2145, 0.7785], ["Ga", 0.4237, 0.3154, 0.3803], ["Ga", 0.4393, 0.241, 0.5462], ["O", 0.8417, 0.0499, 0.7962], ["O", 0.8873, 0.7051, 0.5219], ["O", 0.4566, 0.5384, 0.8677], ["O", 0.6025, 0.362, 0.3969], ["O", 0.3284, 0.3397, 0.7798], ["O", 0.0539, 0.3594, 0.6163], ["O", 0.3652, 0.146, 0.6053], ["O", 0.5934, 0.2897, 0.7743], ["O", 0.6681, 0.3966, 0.8704], ["Ga", 0.6747, 0.6574, 0.6888], ["O", 0.2068, 0.8387, 0.5418], ["Ga", 0.959, 0.4957, 0.7754], ["Nd", 0.3415, 0.7759, 0.7575], ["O", 0.1288, 0.6024, 0.7957], ["Ga", 0.683, 0.0096, 0.543], ["O", 0.9678, 0.1686, 0.4135], ["Ga", 0.3484, 0.2467, 0.6566], ["O", 0.2742, 0.2748, 0.427], ["O", 0.7348, 0.526, 0.6909], ["O", 0.2969, 0.8387, 0.844], ["O", 0.7001, 0.9066, 0.5939], ["O", 0.3974, 0.124, 0.2243], ["Ga", 0.6971, 0.2751, 0.8357], ["Ga", 0.6531, 0.129, 0.3], ["O", 0.0694, 0.519, 0.5083], ["O", 0.7171, 0.6702, 0.6121], ["O", 0.3992, 0.8342, 0.6672], ["O", 0.3936, 0.159, 0.7103], ["O", 0.8025, 0.9458, 0.349], ["O", 0.9901, 0.7293, 0.6402], ["O", 0.8653, 0.3226, 0.8032], ["Ga", 0.5937, 0.7228, 0.5967], ["O", 0.1094, 0.317, 0.8476], ["O", 0.389, 0.8706, 0.4486], ["O", 0.0761, 0.9899, 0.4744], ["Nd", 0.305, 0.7116, 0.5159], ["O", 0.9733, 0.4844, 0.7042], ["O", 0.1089, 0.9807, 0.3746], ["Ga", 0.2348, 0.0913, 0.4392], ["Nd", 0.1594, 0.6477, 0.284], ["Ga", 0.5681, 0.6687, 0.8145], ["O", 0.422, 0.6502, 0.5746], ["O", 0.5743, 0.0289, 0.7481], ["Nd", 0.6932, 0.5089, 0.4882], ["O", 0.2923, 0.0609, 0.8133], ["O", 0.5435, 0.7061, 0.6689], ["Ga", 0.1509, 0.0949, 0.3158], ["Ga", 0.1471, 0.6749, 0.8619], ["O", 0.492, 0.7538, 0.3713], ["Ga", 0.4651, 0.2634, 0.2684], ["Ga", 0.8771, 0.898, 0.7813], ["O", 0.7776, 0.8267, 0.7208], ["O", 0.4409, 0.3911, 0.5177], ["Ga", 0.4545, 0.5676, 0.299], ["Ga", 0.7048, 0.8805, 0.2879], ["Nd", 0.2294, 0.8847, 0.6316], ["O", 0.6257, 0.3241, 0.551], ["Ga", 0.8947, 0.5564, 0.6613], ["O", 0.0513, 0.4763, 0.3952], ["Nd", 0.0027, 0.1328, 0.5798], ["O", 0.448, 0.4923, 0.3666], ["O", 0.5623, 0.8249, 0.8005], ["O", 0.5431, 0.041, 0.3566], ["O", 0.6815, 0.0159, 0.2614], ["Ga", 0.8831, 0.6873, 0.8431], ["Ga", 0.8995, 0.1324, 0.3469], ["O", 0.9865, 0.649, 0.8857], ["Nd", 0.8655, 0.9206, 0.4343], ["O", 0.1092, 0.9841, 0.2601], ["O", 0.6309, 0.1495, 0.4599], ["O", 0.4966, 0.442, 0.2572], ["O", 0.8931, 0.085, 0.6613], ["Ga", 0.6585, 0.0058, 0.81], ["Nd", 0.1848, 0.3906, 0.3713], ["O", 0.8644, 0.9278, 0.2404], ["H", 0.5749, 0.5053, 0.2374], ["H", 0.9246, 0.3819, 0.2486], ["H", 0.8838, 0.0103, 0.2228], ["H", 0.9561, 0.9374, 0.2487], ["H", 0.4919, 0.486, 0.8838], ["H", 0.3211, 0.6441, 0.9047], ["H", 0.3021, 0.9266, 0.847], ["H", 0.6946, 0.4071, 0.9065]]}, "definitions": "The barrier for holes is the channel's valence edge less the insulator's, and that for electrons is the insulator's conduction edge less the channel's. By our own rule, the glass's valence edge passes over one filled level for every 20 anions, which in oxides usually puts it 0.2 to 0.7 eV under the highest, and with nitrogen can put it further. Its conduction edge passes over up to as many empty levels that are spread over fewer than ten atoms.", "run_times": ["r²SCAN and HSE06 on the channel in our DFT code, 2 runs (3 to 12 atoms): 24 to 45 s each on 16 vCPUs (AMD EPYC, Intel Xeon).", "melt, quench and vibrations of the glass with PET-MAD, 6 runs (115 atoms): 2,088 to 3,039 s each on 4 vCPUs (AMD EPYC).", "r²SCAN relaxation of the glass in our DFT code, 6 runs (115 atoms): 258 to 354 s each on 16 vCPUs (AMD EPYC, Intel Xeon).", "levels of the glass in our DFT code, once with HSE06 and twice with dielectric-dependent PBE0, 6 runs (115 atoms): 352 to 759 s each on 16 vCPUs (AMD EPYC, Intel Xeon).", "melt and quench of the film with PET-MAD, 16 runs (147 atoms): 2,520 to 6,154 s each on 4 vCPUs (AMD EPYC).", "relaxation of the sheet on the film with PET-MAD and D3, 16 runs (183 atoms): 361 to 1,221 s each on 4 vCPUs (AMD EPYC, Intel Xeon).", "r²SCAN+rVV10 relaxation of the stack in our DFT code, 16 runs (183 atoms): 110 to 322 s each on 16 vCPUs (AMD EPYC, Intel Xeon)."]}